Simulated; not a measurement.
{"material": "amorphous Zr₅₈Ta₃₆Ti₆ oxide", "family": "amorphous high-κ oxides", "design": {"base": "Zr", "second": "Ta", "second_percent": 36, "third": "Ti", "third_percent": 6, "fourth": null, "fourth_percent": 0, "nitrogen": 0}, "nominal_atomic_percent": {"O": 68.55, "Ta": 11.32, "Ti": 1.89, "Zr": 18.24}, "method": "One cell of this glass, which learned potentials quenched from the melt and DFT then relaxed. One cell's values scatter about the glass's. Springs kept the hot anions from pairing. So fast a quench leaves more disorder than a real glass has, and the composition may really crystallise or unmix. VASP then calculated the cells in r²SCAN+rVV10 at one k-point, without spin. A learned potential proposes how the ions follow a strain or a field, and directions in which it slides are pinned. That can leave one cell's modulus a fifth too high. The moduli are Voigt's averages, an upper bound. Neighbours are counted within 1.32 times the cation's usual distance to its three nearest anions, and their means are over the cations. The mean bond length averages each kind of bond's median. The formation energy is from the elements' crystals and molecules, with no correction. The electrons' responses are plain r²SCAN's. The spectrum is of independent electrons on a finer mesh, with the empty bands raised by HSE06's shift. Tauc's line is fitted where α is 30,000 to 200,000 per cm, and no gap is given where it ends well below the cells' lowest transitions. The index is at 633 nm, from ε∞ in a finite field, with that spectrum's dispersion.", "check_against_measurements": {"summary": "Against measurements on dense films and bulk glasses of oxides and oxynitrides, this method's mean error, and its root-mean-square error in a change, were: density 1% low and 5% (45 cases); Young's modulus 18% low and 21% (29 cases); index 1% high and 3% (34 cases); dielectric constant κ 3% low and 37% (76 cases); Tauc gap 13% low and 23% (31 cases, and 1 with no value). Over amorphous materials of all sorts, they were 1% high and 2% for 50 bond lengths, and 1% high and 13% for 53 coordination numbers. No formation energy or thermal conductivity was compared.", "properties": {"density": {"bar": "met", "least_change_taken_as_resolved": "12%"}, "Young's modulus": {"bar": "missed, with an error in a change of 21% (23% among films), against a bar of 11% and 64% for predicting no change", "least_change_taken_as_resolved": "26%"}, "refractive index": {"bar": "missed, with an error in a change of 4.1% among films, against a bar of 3.5% and 19% for predicting no change", "least_change_taken_as_resolved": "7%"}, "dielectric constant κ": {"bar": "missed, with an error in a change of 37% (45% among films), against a bar of 15% and 90% for predicting no change", "least_change_taken_as_resolved": "57%"}, "Tauc gap": {"bar": "missed, with an error in a change of 23%, against a bar of 9% and 39% for predicting no change", "least_change_taken_as_resolved": "26%"}, "mean bond length": {"bar": "missed, with an error in a change of 2.7% among films, against a bar of 2% and 22% for predicting no change", "least_change_taken_as_resolved": "4%"}, "mean coordination number": {"bar": "missed, with an error in a change of 13% (15% among films), against a bar of 10% and 69% for predicting no change", "least_change_taken_as_resolved": "17%"}}}, "known_limit": "In the comparison with measurements, five of nine films with much La or Zr had a calculated κ of 1.6 to 1.8 times the measured one, though two of LaLuO₃ had a third too little. So a rise in κ that comes from adding either may not be real.", "atoms_in_the_cell": {"O": 70, "Ta": 12, "Ti": 1, "Zr": 19}, "density_g_per_cm3": 6.739, "youngs_modulus_gpa": 145.565, "mean_coordination": 6.5, "mean_bond_length_angstrom": 2.086, "formation_energy_ev_per_atom": -3.408, "bulk_modulus_gpa": 116.908, "shear_modulus_gpa": 56.312, "failures": [], "structure_from_the_learned_potential": {"cubic_cell_side_angstrom": 10.933, "positions_angstrom": {"O": [[7.481, 2.218, 4.732], [9.809, 5.098, 0.401], [10.414, 5.116, 3.194], [8.333, 8.922, 0.545], [2.882, 7.333, 2.727], [8.248, 0.666, 1.651], [2.317, 8.689, 10.791], [7.914, 8.396, 7.449], [7.972, 0.978, 9.42], [5.494, 6.965, 4.12], [6.111, 8.369, 2.15], [1.005, 0.357, 1.865], [3.501, 1.901, 8.01], [10.457, 8.762, 6.136], [3.755, 7.805, 8.929], [9.857, 6.283, 6.908], [5.498, 9.635, 8.791], [10.847, 8.755, 10.107], [3.648, 8.135, 5.243], [10.642, 2.949, 1.218], [8.082, 4.595, 8.081], [10.685, 7.921, 2.292], [5.95, 4.618, 6.101], [2.516, 6.515, 6.533], [5.047, 2.135, 5.19], [5.654, 2.476, 2.574], [3.654, 1.996, 1.033], [5.351, 6.976, 6.886], [9.424, 2.598, 3.189], [4.701, 4.567, 3.776], [6.275, 1.218, 7.293], [10.254, 2.997, 9.501], [9.239, 3.978, 5.609], [4.61, 7.321, 0.42], [5.77, 9.775, 6.274], [0.474, 5.272, 8.936], [3.105, 10.926, 10.171], [7.487, 4.707, 3.343], [1.261, 9.46, 4.515], [3.391, 3.907, 6.197], [7.839, 3.271, 0.848], [8.271, 9.067, 3.311], [9.208, 7.032, 9.358], [2.787, 9.479, 7.05], [9.862, 2.029, 7.247], [1.961, 4.611, 1.495], [10.209, 0.195, 3.73], [8.246, 6.301, 1.633], [0.621, 6.982, 4.635], [0.769, 1.875, 5.123], [8.846, 7.002, 4.568], [5.952, 10.88, 0.666], [0.637, 4.418, 6.084], [6.078, 10.699, 3.346], [6.341, 6.49, 9.454], [5.185, 4.495, 8.555], [8.241, 0.12, 5.946], [2.258, 4.956, 3.968], [0.862, 7.939, 7.902], [0.767, 0.369, 8.959], [3.896, 9.804, 1.609], [5.368, 2.237, 9.896], [1.957, 2.792, 10.136], [0.81, 6.519, 0.38], [3.495, 10.663, 3.906], [10.201, 0.58, 0.028], [2.887, 5.476, 9.904], [2.733, 2.298, 3.542], [9.385, 10.193, 8.346], [4.891, 4.584, 0.757]], "Ta": [[1.638, 8.137, 6.091], [9.722, 8.251, 8.01], [4.698, 5.787, 10.322], [8.985, 4.298, 1.942], [7.346, 9.826, 1.792], [10.109, 1.261, 1.895], [1.971, 3.502, 5.093], [4.493, 8.714, 7.287], [3.476, 1.805, 9.901], [6.544, 5.592, 7.817], [10.064, 5.602, 5.132], [10.001, 1.143, 8.997]], "Ti": [[6.205, 3.46, 4.018]], "Zr": [[0.737, 4.303, 10.719], [10.074, 4.232, 7.795], [5.041, 2.789, 7.163], [4.47, 0.686, 2.379], [1.558, 0.408, 3.883], [1.199, 6.354, 2.52], [6.943, 1.698, 0.032], [7.346, 10.374, 7.831], [1.739, 7.15, 9.546], [9.689, 7.266, 0.351], [3.628, 3.777, 2.207], [4.253, 8.57, 3.291], [7.293, 6.97, 3.246], [4.203, 5.914, 5.394], [9.403, 1.763, 5.195], [6.333, 0.56, 5.218], [1.053, 10.315, 10.703], [4.316, 9.162, 10.594], [10.168, 8.792, 4.108]]}}, "structure_relaxed_by_dft": {"cubic_cell_side_angstrom": 10.772, "positions_angstrom": {"O": [[7.012, 2.178, 4.788], [9.732, 4.976, 0.292], [10.353, 5.029, 3.084], [8.297, 8.762, 0.508], [3.023, 6.945, 2.988], [7.971, 0.706, 1.513], [2.182, 8.565, 10.232], [7.688, 8.072, 7.4], [7.678, 1.034, 9.19], [5.64, 7.064, 4.189], [6.003, 8.134, 1.916], [0.758, 0.071, 1.724], [3.085, 2.348, 7.852], [10.351, 8.742, 6.03], [3.938, 7.503, 8.891], [9.714, 6.193, 6.761], [5.346, 9.499, 8.604], [10.441, 8.658, 9.759], [3.617, 8.045, 5.208], [10.444, 2.87, 1.23], [7.929, 4.64, 8.021], [10.604, 7.793, 2.219], [5.968, 4.456, 5.811], [2.791, 6.787, 6.891], [4.129, 2.201, 5.487], [5.254, 2.291, 3.066], [4.423, 2.054, 0.642], [5.507, 6.898, 6.863], [9.057, 2.525, 3.1], [4.651, 4.726, 3.674], [5.988, 1.301, 7.022], [10.162, 2.909, 9.326], [9.134, 3.888, 5.454], [4.112, 7.099, 0.535], [5.502, 9.675, 6.101], [0.554, 5.14, 8.776], [3.128, 0.025, 9.97], [7.458, 4.726, 3.295], [1.322, 9.216, 4.296], [3.519, 4.434, 6.554], [7.613, 3.268, 0.761], [8.157, 8.954, 3.177], [8.865, 6.816, 9.134], [2.659, 9.454, 7.018], [9.534, 1.981, 7.062], [1.983, 4.54, 1.545], [10.043, 0.261, 3.709], [8.199, 6.176, 1.531], [0.916, 6.678, 4.699], [1.266, 1.554, 5.248], [8.953, 6.918, 4.406], [5.768, 10.577, 0.471], [0.709, 4.21, 6.204], [5.929, 10.408, 3.178], [6.378, 6.78, 9.876], [5.46, 4.934, 8.531], [7.887, 0.039, 5.692], [2.336, 3.96, 4.092], [0.769, 7.694, 7.755], [0.672, 0.338, 8.687], [3.579, 9.544, 1.627], [5.276, 2.431, 9.236], [1.867, 2.425, 10.469], [0.927, 6.44, 0.274], [3.661, 10.573, 4.03], [9.92, 0.549, 10.701], [2.961, 5.032, 9.754], [2.678, 1.713, 2.541], [9.076, 10.063, 8.052], [4.969, 4.512, 0.936]], "Ta": [[1.615, 8.146, 6.017], [9.624, 8.187, 7.928], [4.725, 5.643, 10.292], [8.865, 4.212, 1.856], [7.177, 9.667, 1.636], [9.857, 1.169, 1.814], [2.273, 3.16, 5.726], [4.339, 8.5, 7.174], [3.389, 1.843, 9.648], [6.994, 6.284, 8.189], [10.119, 5.445, 5.046], [9.723, 1.104, 8.806]], "Ti": [[6.168, 3.715, 4.124]], "Zr": [[0.81, 4.178, 10.574], [9.85, 4.147, 7.676], [5.065, 3.163, 7.274], [4.395, 0.598, 2.099], [1.67, 0.374, 3.719], [1.281, 6.267, 2.436], [6.58, 1.799, 10.697], [7.04, 10.347, 7.503], [1.953, 6.761, 9.157], [9.621, 7.123, 0.28], [3.613, 3.598, 2.317], [4.292, 8.448, 3.269], [7.312, 6.935, 3.169], [4.307, 5.936, 5.417], [8.936, 1.674, 5.069], [5.505, 0.707, 5.032], [1.012, 10.174, 10.428], [4.231, 8.929, 10.438], [10.014, 8.739, 3.987]]}}, "run_times": ["melt and quench on the learned potential PET-MAD-S 1.6, 6 runs (98 to 102 atoms): 4,295 to 6,892 s each on 4 vCPUs (AMD EPYC, Intel Xeon).", "r²SCAN+rVV10 relaxation in VASP, 6 runs (98 to 102 atoms): 314 to 1,309 s each on 16 vCPUs (AMD EPYC, Intel Xeon).", "r²SCAN response to a field in VASP, 4 runs (98 to 102 atoms): 1,410 to 4,029 s each on 16 vCPUs (AMD EPYC, Intel Xeon).", "r²SCAN+rVV10 force constants in VASP, 4 runs (98 to 102 atoms): 504 to 865 s each on 16 vCPUs (AMD EPYC, Intel Xeon).", "r²SCAN+rVV10 elastic constants in VASP, 6 runs (98 to 102 atoms): 874 to 1,567 s each on 16 vCPUs (AMD EPYC, Intel Xeon).", "HSE06 levels in VASP, 4 runs (98 to 102 atoms): 197 to 314 s each on 16 vCPUs (AMD EPYC, Intel Xeon).", "r²SCAN optical spectrum in VASP, 4 runs (98 to 102 atoms): 539 to 1,146 s each on 16 vCPUs (AMD EPYC, Intel Xeon)."]}